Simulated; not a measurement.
{"formula": "Ta5Nb4Au", "space_group": "P4/mmm", "property": "electric field gradients and quadrupole couplings", "method": {"name": "r²SCAN", "program": "dft", "known_error": "These runs use's own PAW data, which differ from the ground state's."}, "notes": ["The gradients are for atoms at rest. Vzz is the tensor's principal value of largest size. A coupling is the size of eQVzz/h, for the isotope's tabulated quadrupole moment Q (Stone, IAEA, INDC(NDS)-0833, 2021). A site's number counts its element's sites in the structure's order.", "Spin–orbit coupling is left out, which can move the gradients at and beside Ta and Au. In our tests it moved some heavy elements' by next to nothing, and Bi's in Bi₂Se₃ by over half."], "structure": {"cell": {"a": 3.331, "c": 16.17}, "sites": [["Ta", "1a", 0, 0, 0], ["Ta", "2g", 0, 0, 0.2044], ["Ta", "2g", 0, 0, 0.3975], ["Nb", "2h", 0.5, 0.5, 0.1002], ["Nb", "2h", 0.5, 0.5, 0.3039], ["Au", "1d", 0.5, 0.5, 0.5]], "relaxed_in": "r²SCAN", "starting_structure": "a calculated one from the Alexandria database"}, "values": {"sites": {"Ta1": {"Vzz_1e21_V_per_m2": 1.55, "asymmetry": 0.0, "isotope": "181Ta", "quadrupole_coupling_size_MHz": 119, "highest_NQR_line_MHz": 25.4}, "Ta2": {"Vzz_1e21_V_per_m2": -5.22, "asymmetry": 0.0, "isotope": "181Ta", "quadrupole_coupling_size_MHz": 400, "highest_NQR_line_MHz": 85.8}, "Ta3": {"Vzz_1e21_V_per_m2": 8.44, "asymmetry": 0.0, "isotope": "181Ta", "quadrupole_coupling_size_MHz": 647, "highest_NQR_line_MHz": 139}, "Nb1": {"Vzz_1e21_V_per_m2": -1.12, "asymmetry": 0.0, "isotope": "93Nb", "quadrupole_coupling_size_MHz": 8.67, "highest_NQR_line_MHz": 1.44}, "Nb2": {"Vzz_1e21_V_per_m2": 6.02, "asymmetry": 0.0, "isotope": "93Nb", "quadrupole_coupling_size_MHz": 46.6, "highest_NQR_line_MHz": 7.77}, "Au": {"Vzz_1e21_V_per_m2": -19.3, "asymmetry": 0.0, "Vzz_axis": "along c (towards a neighbouring Nb)", "isotope": "197Au", "quadrupole_coupling_size_MHz": 256, "highest_NQR_line_MHz": 128}}}, "ground_state": {"method": "r²SCAN", "program": "dft", "energy_above_hull_meV_per_atom": 48, "magnetic_order": "none"}, "notes_on_the_results": {"notes": ["By Löwdin's projections in the DFT code, Au's d orbitals hold 9.46 electrons, and dxy + dx²−y² − (dxz + dyz)/2 − dz² is +0.04, with z along the axis of Vzz. These counts move charge from anions to cations, so they compare only between sites with like neighbours, and to about 0.03 electron. A positive imbalance makes Vzz more positive, but uneven p orbitals, which aren't counted, often outweigh it.", "The gradient at Au is less sure than the known error says. Those of linear gold(I) were 11 to 38% too small, and those of square-planar gold(III) up to 1.9 mm/s off, most of all where the measured one is near zero.", "At Ta1, Ta2, Ta3, Nb1 and Nb2, a coarser mesh of k-points may change the gradient by up to a quarter, or by 0.04 × 10²¹ V/m² where it is small."]}, "run_times": {"this_property": ["r²SCAN single point with electric field gradients (10 atoms, 2,312 k-points): 2.1 min on 4 vCPUs (Intel Xeon).", "r²SCAN single point with electric field gradients on a coarser k-mesh as a check (10 atoms, 1,024 k-points): 41 s on 4 vCPUs (Intel Xeon).", "r²SCAN single point (10 atoms, 484 k-points): 19 s on 4 vCPUs (AMD EPYC).", "Together these used 12 vCPU-minutes."]}}